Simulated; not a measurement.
{"formula": "CsDyZnTe3", "space_group": "Cmcm", "property": "relaxed structure and ground state", "method": {"name": "B3LYP", "program": "our DFT code", "in_general": "The crystal is relaxed with density functional theory in our DFT code, a plane-wave PAW code, using B3LYP, a hybrid functional that was fitted to molecules, with a fifth of exact exchange, with spin. DFT starts from a learned potential's guess (PET-MAD or PET-OMat) where that lies near the starting structure, and from the starting structure too where the guess goes far. A few collinear magnetic orders are tried wherever a moment survives, and the relaxation keeps the starting symmetry unless such an order lowers it. All this is at 0 K, for perfectly ordered crystals, without zero-point energy, spin–orbit coupling, a Hubbard U or long-range dispersion forces. Here r²SCAN relaxes each crystal first and searches its magnetic orders. B3LYP then relaxes it again on a coarser k-mesh, and its energy is corrected to the usual mesh by the change that r²SCAN shows between the two. In HSE06, where we tested it, that leaves an error of about 2 meV per atom in an insulator, and up to 20 in a metal. Where both functionals give a crystal no moments and a gap of over 0.15 eV, and r²SCAN shows that the coarser mesh displaces its structure, that is corrected in the same way.", "caveats": ["Holding 4f in the core can leave false steps in formation energy against La and Lu, which keep it in the valence. We haven't measured them in B3LYP. A frozen 4f shell overstates the lanthanides' contraction. In our r²SCAN tests against measured cells, insulators' volumes were typically 2% too large with Pr or Nd and 1 to 2% too small with Dy to Tm, against 0.5% too large with Y, La or Lu.", "Spin–orbit coupling, which is left out, may narrow this gap. In our tests on 257 tellurides, pooled over methods from PBE and r²SCAN to hybrids and G₀W₀, it took 0.2 eV off the gap in the median, and up to 0.6.", "Our PAW files hold the 4f electrons of Dy in the core, as those of a trivalent ion, so its 4f moments and levels are left out unless a method treats that shell by name."]}, "notes": ["Dy is calculated as trivalent, with its 4f electrons held in the core, so their moment and levels are left out. Its PAW file is pslibrary's, regenerated by Quantum ESPRESSO 7.5's atomic code with an added f projector that was set by agreement with VASP.", "Holding 4f in the core can leave false steps in formation energy against La and Lu, which keep it in the valence. We haven't measured them in B3LYP. A frozen 4f shell overstates the lanthanides' contraction. In our r²SCAN tests against measured cells, insulators' volumes were typically 2% too large with Pr or Nd and 1 to 2% too small with Dy to Tm, against 0.5% too large with Y, La or Lu."], "structure": {"cell": {"a": 4.523, "b": 17.601, "c": 11.953}, "sites": [["Cs", "4c", 0, 0.2539, 0.25], ["Dy", "4a", 0, 0, 0], ["Zn", "4c", 0, 0.5361, 0.25], ["Te", "4c", 0, 0.9421, 0.25], ["Te", "8f", 0, 0.3845, 0.5602]], "relaxed_in": "B3LYP", "starting_structure": "a measured one from the Crystallography Open Database", "before_relaxation": {"space_group": "Cmcm", "cell": {"a": 4.384, "b": 16.709, "c": 11.619}, "sites": [["Cs", "4c", 0, 0.2558, 0.25], ["Dy", "4a", 0, 0, 0], ["Zn", "4c", 0, 0.5395, 0.25], ["Te", "4c", 0, 0.9411, 0.25], ["Te", "8f", 0, 0.3773, 0.5566]]}}, "values": {"volume_Å3_per_atom": 39.65, "density_g_per_cm3": 5.19, "formation_energy_eV_per_atom": -1.341, "band_gap_eV": 2.58, "least_direct_gap_eV": 2.58, "magnetic_order_without_4f_moments": "none"}, "measured": ["Measured at 153 K: a = 4.384 Å, b = 16.709 Å and c = 11.619 Å (Yao et al., Inorganic Chemistry, 2004; COD 4312033). The relaxed volume is 11.8% larger. In the measured cell, the relaxed fractional coordinates put every atom within 0.13 Å of its measured place."], "notes_on_the_results": {"notes": ["Relaxed CsDyZnTe₃: space group Cmcm, 12 atoms in the primitive cell, 39.65 Å³ per atom, 5.19 g/cm³", "Neighbours: Cs has 8 Te (2 at 4.01, 4 at 4.02 and 2 at 4.36 Å). Dy has 6 Te (4 at 3.13 and 2 at 3.16 Å) [DyTe₆ octahedron]. Zn has 4 Te (2 at 2.66 and 2 at 2.80 Å) [ZnTe₄ tetrahedron, angles 108 to 117°]. Te1 has 2 Zn at 2.80 Å (108° apart), 2 Dy at 3.16 Å and 2 Cs at 4.01 Å. Te2 has 1 Zn at 2.66 Å, 2 Dy at 3.13 Å and 3 Cs (2 at 4.02 and 1 at 4.36 Å). The shortest Dy–Zn distance is 3.80 Å.", "Formation energy: −1.341 eV per atom, from bcc Cs (space group Im-3m), hcp Dy (space group P6_3/mmc, with weak antiferromagnetic 5d moments in B3LYP), hcp Zn (space group P6_3/mmc) and trigonal Te (space group P3_121).", "Magnetism: no moments. Dy's 4f moment is left out, since its 4f electrons are held in the core.", "r²SCAN had relaxed the crystal to 36.77 Å³ per atom.", "Band gap (B3LYP): 2.58 eV, direct, at Γ. Spin–orbit coupling, which is left out, may narrow this gap. In our tests on 257 tellurides, pooled over methods from PBE and r²SCAN to hybrids and G₀W₀, it took 0.2 eV off the gap in the median, and up to 0.6. On this structure r²SCAN's gap is 1.85 eV, and direct."]}, "run_times": {"this_calculation": ["Our DFT code, r²SCAN single point, 3 runs (12 atoms): from 15 s (24 k-points, spin-polarised) to 33 s (96 k-points) on 4 vCPUs, summing to 65 s.", "Our DFT code, r²SCAN relaxation (12 atoms, 24 k-points, 6 steps): 16 s on 4 vCPUs (AMD EPYC).", "Our DFT code, r²SCAN relaxation (12 atoms, 120 k-points, 3 steps): 11 s on 16 vCPUs (Intel Xeon).", "Our DFT code, B3LYP relaxation (12 atoms, 20 k-points, 9 steps): 14 min on 16 vCPUs (Intel Xeon).", "Our DFT code, r²SCAN single point with band energies (12 atoms, 24 k-points, bands at 48 k-points): 10 s on 16 vCPUs (Intel Xeon).", "Our DFT code, r²SCAN single point with band energies (12 atoms, 24 k-points, bands at 4 k-points): 17 s on 4 vCPUs (Intel Xeon).", "Our DFT code, B3LYP single point with band energies (12 atoms, 24 k-points, bands at 1 k-point): 2.3 min on 16 vCPUs (Intel Xeon).", "Together these used 4.7 vCPU-hours."]}}